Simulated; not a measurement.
{"formula": "CsBaMnO4", "space_group": "Pnma", "property": "orbital make-up of the electronic states", "method": {"name": "r²SCAN+U (U = 1.7 eV on Mn), with Löwdin's projections of the states", "program": "our DFT code", "known_error": "In our tests on eleven compounds of Cr to Ni, VASP's U, which acts on other orbitals than our DFT code's, gave the d states 1 to 9 points more of the valence edge, in one made the lowest empty state another band's, and moved the d states' centre up by up to 0.4 eV and the anion's p down by up to 0.6 in the five where those were compared, while another choice of orbitals often changes a share by 10 to 60% of itself."}, "notes": ["Our DFT code projects the states on free atoms' orbitals, made orthogonal by Löwdin's method, and our own script averages over energy, so counts and shares are approximate.", "A shell's centre is the mean energy of the middle 80% of its filled states, over all its element's atoms, and its marks are the means around their 10% and 90% points. Its count includes its share of the bonds, so a formally empty shell has one too.", "What a shell has below the lowest energy that is counted, as in the 2s bands of N, O and F, is left out, so its count can be short.", "Energies are from the valence-band top, and states are counted down to −12 eV, or −17 for Cs 5p and Ba 5p. A shell may have gaps between its marks, so its centre is a mean and needn't be a level. Weight in a distant band can pull a mark far out, and the centre too.", "The U lowers the filled states of the shell that it acts on and raises the empty ones, so these figures depend on its size.", "The shares of the highest filled and the lowest empty state are means over any states that are degenerate with them. Those within 0.3 eV can differ, since a flatter band nearby can outweigh that state.", "The rest of the states lies in shells that aren't named, such as most elements' outer s, or in no orbital, as between the atoms. Most metals' empty p shells aren't projected on, so their neighbours' counts and shares take in part of that weight.", "The empty d shell of Ba is projected on for the shares, and not for the counts.", "The empty d shell of Cs isn't projected on, so the other atoms' shares take in part of that weight.", "The d shell of Ba is wide enough to take in part of the neighbours' states, so its weight in the filled states can be too high.", "These states are calculated without spin–orbit coupling, which would split Ba 5p and Cs 5p.", "The remaining notes are on the crystal's structure and ground state.", "In our tests on oxides, the gap in r²SCAN with a U missed measured ones by 0.5 eV on average, and was about as often too wide as too narrow.", "r²SCAN+U can choose the wrong magnetic order, or give one to a crystal that really has none."], "caution": "The crystal's structure or ground state is in some doubt; see the notes after the results.", "structure": {"cell": {"a": 8.113, "b": 5.946, "c": 10.507}, "sites": [["Cs", "4c", 0.1456, 0.25, 0.0837], ["Ba", "4c", 0.0014, 0.25, 0.6898], ["Mn", "4c", 0.2214, 0.25, 0.4129], ["O", "4c", 0.0138, 0.25, 0.4216], ["O", "4c", 0.2933, 0.25, 0.5648], ["O", "8d", 0.2177, 0.5134, 0.836]], "relaxed_in": "r²SCAN+U (U = 1.7 eV on Mn)", "starting_structure": "a guess, made by putting other elements into another crystal's structure, and relaxing or resizing it with learned potentials"}, "values": {"filled_shells": {"Cs 5p": {"electrons_per_atom": 5.9, "centre_eV": -7.4, "lower_mark_eV": -7.7, "upper_mark_eV": -5.9}, "Ba 5p": {"electrons_per_atom": 5.9, "centre_eV": -11.58, "lower_mark_eV": -11.7, "upper_mark_eV": -11.1}, "Mn 3d": {"electrons_per_atom": 4.8, "centre_eV": -4.29, "lower_mark_eV": -5.5, "upper_mark_eV": -1.0}, "O 2p": {"electrons_per_atom": 5.0, "centre_eV": -2.84, "lower_mark_eV": -4.8, "upper_mark_eV": -1.2}}, "shares_within_0.3_eV_of_the_valence_band_top_percent": {"O 2p": 62, "Mn 3d": 32, "Ba 5d": 2, "the rest": 4}, "shares_within_0.3_eV_of_the_conduction_band_bottom_percent": {"Mn 3d": 50, "O 2p": 39, "Ba 5d": 4, "the rest": 7}, "shares_of_the_highest_filled_state_percent": {"O 2p": 65, "Mn 3d": 30, "Ba 5d": 1, "the rest": 4}, "shares_of_the_lowest_empty_state_percent": {"Mn 3d": 52, "O 2p": 35, "Ba 5d": 4, "the rest": 8}, "other_spins_edge_below_the_valence_band_top_eV": 1.27, "other_spins_edge_above_the_conduction_band_bottom_eV": 0.84, "top_and_bottom_have_opposite_spins": false}, "ground_state": {"method": "r²SCAN+U", "program": "our DFT code", "energy_above_hull_meV_per_atom": 0, "magnetic_order": "ferromagnetic", "kind_of_order_is_decided_in_this_method": false}, "notes_on_the_results": {"notes": ["The highest energy at which Cs 5p holds most of the states is −7.04 eV, and the next band begins 1.40 eV above that. The highest energy at which Ba 5p holds most of the states is −11.39 eV, and the next band begins 3.45 eV above that.", "The remaining notes are on the crystal's structure and ground state.", "The magnetic order is undecided, since the lowest states are too close to rank with confidence.", "The gap depends on the order: in r²SCAN+U and on the same k-points, another state, with opposed spins and no net moment, has a gap that is 0.10 eV wider.", "The electrons with a U may settle in several states, and this is the lowest that a search found in this cell."]}, "run_times": {"this_property": ["Our DFT code, r²SCAN+U single point with density of states, 2 runs (28 atoms, 45 k-points, 420-point k-mesh for the density of states, spin-polarised): 3.7 to 3.9 min each on 16 vCPUs (Intel Xeon).", "Of these, the runs added for the analysis of the shells (methods run: r²SCAN+U) used 59 vCPU-minutes.", "Of these, the runs added for the analysis of the band edges (methods run: r²SCAN+U) used 62 vCPU-minutes.", "A calculation may also rest on runs that weren't added for it."]}}